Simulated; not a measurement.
{"formula": "MgHgSi2P4", "space_group": "I-4", "property": "quasiparticle band gap", "method": {"name": "G₀W₀ from r²SCAN, without phonons or spin–orbit coupling, but for the values that name the coupling", "program": "dft", "known_error": "In our tests on 16 semiconductors with heavy atoms, none an oxide, G₀W₀ from r²SCAN missed the measured band gap by 0.2 eV on average without spin–orbit coupling, and by 0.13 with it."}, "notes": ["For the gap with spin–orbit coupling, each band edge is moved as the coupling moves it in r²SCAN.", "The DFT code gives the quasiparticle levels, and our own scripts extrapolate them in plane waves and k-points and interpolate them onto a denser mesh of k-points.", "Coordinates of k are in the reciprocal axes of the conventional cell."], "caution": "Some of these results are doubtful; see the notes after them.", "values": {"band_gap_eV": 2.31, "gap_type": "indirect, but nearly direct", "valence_top_at": "Γ", "conduction_bottom_at": "near k = (0, 0, 0.12)", "least_direct_gap_eV": 2.35, "least_direct_gap_at": "Γ", "numerical_error_eV": 0.06, "quasiparticle_weight_at_valence_top": 0.77, "quasiparticle_weight_at_conduction_bottom": 0.79, "gap_between_the_same_states_in_r²SCAN_eV": 1.8, "gap_between_the_same_states_with_bare_exchange_eV": 6.9, "band_gap_with_spin_orbit_eV": 2.31, "least_direct_gap_with_spin_orbit_eV": 2.34}, "structure": {"cell": {"a": 5.675, "c": 10.427}, "sites": [["Mg", "2a", 0, 0, 0], ["Hg", "2c", 0, 0.5, 0.25], ["Si", "2b", 0, 0, 0.5], ["Si", "2d", 0, 0.5, 0.75], ["P", "8g", 0.2064, 0.7467, 0.6231]], "relaxed_in": "r²SCAN", "starting_structure": "a calculated one from the Open Quantum Materials Database"}, "ground_state": {"method": "r²SCAN", "program": "dft", "energy_above_hull_meV_per_atom": 0, "band_gap_eV": 1.8, "band_gap_with_spin_orbit_eV": 1.79, "magnetic_order": "none"}, "notes_on_the_results": {"notes": ["Those differ slightly, which adds to the error of any difference between the runs, and can by itself fail a check.", "At their nearest, the two edges' k-points lie 0.07 Å⁻¹ apart.", "Other k-points, in another valley or along a flat band, lie so near an edge in energy that whether the gap is direct is too close to tell. Taken at face value, the valence band is 0.04 eV lower at a point near k = (0.62, 0.06, 0) than at Γ.", "On 64 k-points, with the screening and the empty bands cut off at 100 eV, G₀W₀'s gap is an unconverged 2.17 eV. Extrapolating the mesh, from 32 and 64 points, changes that by +0.01 eV. Extrapolating the basis, by runs with harder PAW files and cutoffs of up to 260 eV on a coarser mesh, and by a remainder that is fitted to higher cutoffs in small cells, changes it by +0.14 eV. An edge lies between the mesh's points, where the correction is interpolated. The numerical error is about ±0.06 eV, mostly from the basis.", "Spin–orbit coupling changes r²SCAN's gap by under 0.02 eV."]}, "run_times": {"this_property": ["G₀W₀@r²SCAN quasiparticle energies with their ground state, 4 runs (8 atoms, 410 bands, 100 eV screening cutoff): from 7 s (4 k-points) to 50 s (4×4×4 k-mesh) on 4 vCPUs (AMD EPYC), summing to 1.8 min.", "G₀W₀@r²SCAN quasiparticle energies with their ground state, 3 runs (8 atoms, 4 k-points): from 37 s (439 bands, 105 eV screening cutoff) to 5.8 min (1,627 bands, 260 eV screening cutoff) on 4 vCPUs (AMD EPYC), summing to 8.3 min.", "r²SCAN single point with band energies, 3 runs (8 atoms, 4×4×4 k-mesh): from 4 s (bands at 6 k-points) to 8 s (bands at 1 k-point) on 4 vCPUs, summing to 17 s.", "r²SCAN+SOC single point with band energies (8 atoms, 4×4×4 k-mesh, with a search for the band edges over many further k-points): 7 s on 16 vCPUs (AMD EPYC).", "Together these used 43 vCPU-minutes."]}}